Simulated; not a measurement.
{"formula": "ZnSe", "space_group": "F-43m", "property": "a dopant's or impurity's charge states, levels and formation energy", "of": {"defect": "Sc on Zn's site"}, "series": ["Guests on Zn's site in ZnSe (F-43m)", "Sc on Zn's site in different crystals"], "results": {"r²SCAN": {"method": {"name": "r²SCAN supercell at one k-point, searched from several starting structures in PBEsol, corrected for its size, and set against HSE06's band edges, with the energies of the states that are stable or nearly so from a larger supercell of 128 atoms", "program": "VASP 6.6.1 for the supercells and the alignment of the band edges, and our DFT code for the host's permittivities, gap in HSE06 and competing phases, with our own scripts for the search, the relaxations and the size correction", "known_error": "As it's run here, 16 levels of single donors were 0.12 eV from measured ones on average, or 39% of their mean depth. It gave no value for 4 more, which may be the harder ones. The tests of the method as it's run here weren't blind: the calculation, and our rules for which values count, were refined after results on those cases had been seen, though nothing was fitted to them. With earlier builds and no larger supercell, a blind test missed our pass mark on 20 donors, whose depths were 0.15 eV from measured ones on average (75% of the mean depth). Formation energies were checked only for 8 interstitial 3d metals in Si, and were 0.43 eV (16%) from measured ones on average, and mostly too low.", "formation_energies": "They are VASP's, all lowered by 0.02 eV, which is our DFT code's difference from it on single points at a charge of +1, each with its own elements. That is because VASP's PAW files here are lighter."}, "values": {"host_band_gap_in_HSE06_eV": 2.42, "stable_charges": [1, 0], "further_charges_may_be_stable": true, "transition_levels": [{"charges": "+1/0", "rests_on": "the carrier's orbital in the distorted cell without it, which avoids self-interaction", "above_valence_band_eV": 2.28, "below_conduction_band_eV": 0.14, "kind": "electron localised at the defect"}], "formation_energy_with_fermi_level_at_valence_band_top_eV": {"+1": -0.57, "0": 1.71, "-1": 4.79}, "formation_energy_with_fermi_level_in_mid_gap_eV": 0.64, "growth_for_these_energies": {"favours_the_defect": "most", "chemical_potentials_from_elements_at_0_K_eV": {"Sc": -2.38, "Zn": 0.0}, "in_equilibrium_with": ["elemental Zn", "solid Sc₂Se₃ from the Materials Project"]}, "unpaired_electrons": {"+1": 0, "0": 1}}, "bader_charges": {"method": "Bader's partition of r²SCAN's density in our DFT code, on VASP's structures and spins, in units of e. They are usually much smaller than formal charges.", "by_the_cell's_charge": {"+1": {"guest": 1.79, "atom_that_it_replaces": 0.84, "nearest_neighbours": [{"element": "Se", "count": 4, "mean_charge": -0.97, "in_the_perfect_crystal": -0.84}]}}}, "second_code": {"method": "Our DFT code repeated the stable states in r²SCAN as single points on VASP's structures and spins, with its own PAW files and its own energies of the elements. It then searched each for a lower electronic state, with the spin free and the atoms held. The structures, the band edges, any change in a larger supercell and any hydrogen-like estimate are taken from the first calculation, so those aren't checked. For a localised carrier only the closed shell at its structure was repeated, since its energy is taken from that.", "levels_above_valence_band": {"(+1/0)": {"VASP_eV": 2.28, "dft_eV": 2.27, "difference_as_percent_of_the_gap": -0.4}}, "formation_energy_from_the_elements_in_mid_gap": {"VASP_eV": -1.71, "dft_eV": -1.73, "difference_as_percent": -1.2}, "search_by_charge": {"+1": "It found no state more than 0.05 eV lower."}}}, "HSE06": {"method": {"name": "HSE06 supercell at one k-point, with the atoms relaxed from where r²SCAN left them after a search in PBEsol, and corrected for its size, with r²SCAN's changes of energy in a larger supercell of 128 atoms", "program": "Our DFT code, after the semilocal runs in VASP 6.6.1, with our own scripts for the search, the relaxations and the size correction", "known_error": "As it's run here, 19 levels of single donors were 0.10 eV from measured ones on average, or 32% of their mean depth. It gave no value for 1 more, which may be the harder ones. The tests of the method as it's run here weren't blind: the calculation, and our rules for which values count, were refined after results on those cases had been seen, though nothing was fitted to them. With an earlier build of VASP, no larger supercell and the atoms held, a blind test missed our pass mark on 20 donors, whose depths were 0.13 eV from measured ones on average (59% of the mean depth)."}, "values": {"host_band_gap_eV": 2.42, "stable_charges": [1, 0], "further_charges_may_be_stable": true, "transition_levels": [{"charges": "+1/0", "rests_on": "a hydrogen-like model with r²SCAN's band mass", "above_valence_band_eV": 2.4, "below_conduction_band_eV": 0.02, "kind": "shallow donor"}]}}, "DD-RSH-CAM": {"method": {"name": "DD-RSH-CAM supercell at one k-point, with the atoms relaxed from where r²SCAN left them after a search in PBEsol, and corrected for its size, with r²SCAN's changes of energy in a larger supercell of 128 atoms", "program": "Our DFT code, after the semilocal runs in VASP 6.6.1, with our own scripts for the search, the relaxations and the size correction", "known_error": "As it's run here, 20 levels of single donors were 0.15 eV from measured ones on average, or 50% of their mean depth, and mostly too deep. The tests of the method as it's run here weren't blind: the calculation, and our rules for which values count, were refined after results on those cases had been seen, though nothing was fitted to them. With an earlier build of VASP, no larger supercell and the atoms held, a blind test missed our pass mark on 17 donors, whose depths were 0.19 eV from measured ones on average (79% of the mean depth)."}, "values": {"host_band_gap_eV": 3.08, "stable_charges": [1, 0], "further_charges_may_be_stable": true, "transition_levels": [{"charges": "+1/0", "above_valence_band_eV": 2.94, "below_conduction_band_eV": 0.14}]}}}, "agreement": "The functionals r²SCAN, HSE06 and DD-RSH-CAM agree that this defect can turn positive (a donor level), and that it is stable at a charge of +1 and 0. A level counts here however deep it is, and needn't dope the crystal. Further charges may be stable in each. The one level that can be compared is (+1/0): r²SCAN, HSE06 and DD-RSH-CAM put it 94%, 99% and 95% of the way up their gaps, and differ by 5% of the gap. In HSE06 it is taken as shallow, with a hydrogen-like model's depth. These results aren't independent: the hybrids start from r²SCAN's structures and spins, or from each other's, and try no other charge, and r²SCAN takes HSE06's band edges.", "formation_energy_from_the_elements_in_mid_gap": {"about": "The guest comes from its element at 0 K, and any atom that it replaces returns to its own, so no compound limits their chemical potentials. The Fermi level is in the middle of HSE06's gap, and each method has its own lowest charge there. The elements have r²SCAN's structures and magnetic orders in each method, but for weak moments and moves worth under 0.05 eV, and any change that r²SCAN found in a larger supercell is added in each. Unless it's noted otherwise, the r²SCAN and rev-vdW-DF2 values are VASP's, shifted by our DFT code's difference from it on single points in r²SCAN. The HSE06 value comes from the same code and supercells as its levels, with no dispersion forces. The rev-vdW-DF2 value comes from single points in VASP on r²SCAN's structures and spins, at each charge within 0.5 eV of the lowest in r²SCAN. HSE06's and rev-vdW-DF2's formation energies haven't been checked against measurements. HSE06's value rests on elemental Sc, and a hybrid is poorly suited to a metal with partly filled d bands.", "r²SCAN": {"program": "VASP, shifted towards our DFT code", "charge": 1, "energy_eV": -1.73}, "HSE06": {"program": "our DFT code", "charge": 1, "energy_eV": -1.65, "by_charge_with_fermi_level_at_valence_band_top_eV": {"+1": -2.86}}, "rev-vdW-DF2": {"program": "VASP, shifted towards our DFT code", "charge": 1, "energy_eV": -1.52}, "agreement": {"on_the_sign": "they agree", "spread_eV": 0.21, "spread_as_percent_of_the_mean_size": 13}}, "explaining_quantities": {"about": "These are for the first supercell, and the charges that came out stable, except those whose energy is only an estimate. Each functional relaxes from the last one's structure, and stops once it's predicted to gain under 8 meV more (16 in r²SCAN, after its first step), so distances may be a few hundredths of an Å off its own minimum, or still the last one's. One k-point can split bonds that should be equal, by as much as 6% for a soft centre in a narrow gap, and so a splitting of that size doesn't show a real distortion. A guest's move off its site may be false too. Orbitals are Kohn–Sham ones at the supercell's one k-point, which misses the band edges, and count from that functional's own valence-band top with no correction for the cell's charge, so they aren't transition levels. The nearest atoms needn't all be bonded.", "host_band_edges_on_r²SCAN's_structure_with_the_mean_potentials_aligned": {"r²SCAN": {"valence_band_top_eV": 0.0, "conduction_band_bottom_eV": 1.86}, "HSE06": {"valence_band_top_eV": -0.34, "conduction_band_bottom_eV": 2.08}}, "host_static_permittivity_in_r²SCAN_principal_values": [9.5, 9.5, 9.5], "r²SCAN": {"moments_and_shares": "within VASP's atomic spheres", "nearest_atoms_of_the_replaced_atom_Å": {"Se": [2.45, 2.45, 2.46, 2.46]}, "by_charge": {"+1": {"no_atom_moved_in_this_functional": true, "nearest_atoms_Å": {"Se": [2.55, 2.55, 2.56, 2.57]}, "guest_off_its_site_Å": 0.08, "largest_move_of_a_host_atom_Å": 0.14, "the_cell's_moment_μB": 0, "highest_filled_orbital": {"eV": -0.17, "percent_on_the_guest": 1}, "lowest_empty_orbital": {"eV": 2.32, "percent_on_the_guest": 84}}, "0": {"nearest_atoms_Å": {"Se": [2.6, 2.61, 2.62, 2.62]}, "guest_off_its_site_Å": 0.05, "largest_move_of_a_host_atom_Å": 0.18, "percent_of_the_trapped_carrier_on_the_guest": 87}}}, "HSE06": {"moments_and_shares": "Hirshfeld's and Voronoi's, in our DFT code", "nearest_atoms_of_the_replaced_atom_Å": {"Se": [2.45, 2.45, 2.46, 2.46]}, "by_charge": {"+1": {"no_atom_moved_in_this_functional": true, "nearest_atoms_Å": {"Se": [2.55, 2.55, 2.56, 2.57]}, "guest_off_its_site_Å": 0.08, "largest_move_of_a_host_atom_Å": 0.14, "the_cell's_moment_μB": 0, "highest_filled_orbital": {"eV": -0.21, "percent_on_the_guest": 1}, "lowest_empty_orbital": {"eV": 3.08, "percent_on_the_guest": 67}}}}, "DD-RSH-CAM": {"moments_and_shares": "Hirshfeld's and Voronoi's, in our DFT code", "nearest_atoms_of_the_replaced_atom_Å": {"Se": [2.45, 2.45, 2.46, 2.46]}, "by_charge": {"+1": {"nearest_atoms_Å": {"Se": [2.54, 2.54, 2.55, 2.55]}, "guest_off_its_site_Å": 0.07, "largest_move_of_a_host_atom_Å": 0.12, "the_cell's_moment_μB": 0, "highest_filled_orbital": {"eV": -0.21, "percent_on_the_guest": 1}, "lowest_empty_orbital": {"eV": 3.82, "percent_on_the_guest": 60}}, "0": {"nearest_atoms_Å": {"Se": [2.59, 2.6, 2.6, 2.61]}, "guest_off_its_site_Å": 0.01, "largest_move_of_a_host_atom_Å": 0.15, "the_cell's_moment_μB": 1, "moment_on_the_guest_μB": 0.76, "highest_filled_orbital": {"eV": 2.51, "percent_on_the_guest": 73}, "lowest_empty_orbital": {"eV": 4.2, "percent_on_the_guest": 1}}}}}, "structure": {"host": {"relaxed_in": "r²SCAN", "relaxed_by": "our DFT code", "cell": {"a": 5.667}, "sites": [["Zn", "4a", 0, 0, 0], ["Se", "4c", 0.25, 0.25, 0.25]], "starting_structure": "a measured one from the Crystallography Open Database"}, "defect_in_r²SCAN": {"supercell_vectors_Å": [[-8.5, 0.0, 8.5], [0.0, 8.5, 8.5], [-8.5, 8.5, 0.0]], "the_16_nearest_atoms_from_the_guest_by_charge_Å": {"+1": [["Se", 1.49, -1.42, -1.51], ["Se", -1.51, -1.42, 1.49], ["Se", 1.45, 1.55, 1.44], ["Se", -1.46, 1.53, -1.45], ["Zn", 2.87, -2.8, 0.02], ["Zn", 0.02, -2.8, 2.87], ["Zn", -2.89, -2.8, -0.04], ["Zn", -0.04, -2.8, -2.89], ["Zn", 2.85, 0.06, 2.85], ["Zn", -2.87, 0.06, -2.87], ["Zn", -2.89, 0.12, 2.87], ["Zn", 2.87, 0.12, -2.89], ["Zn", -0.05, 2.95, 2.86], ["Zn", 2.86, 2.95, -0.05], ["Zn", 0.02, 2.94, -2.87], ["Zn", -2.88, 2.95, 0.03]], "0": [["Se", -1.53, -1.48, 1.5], ["Se", 1.53, -1.48, -1.51], ["Se", 1.5, 1.55, 1.49], ["Se", -1.5, 1.55, -1.49], ["Zn", -0.01, -2.81, 2.85], ["Zn", -0.01, -2.81, -2.87], ["Zn", 2.87, -2.82, 0.0], ["Zn", 2.85, 0.05, 2.84], ["Zn", -2.88, -2.82, -0.01], ["Zn", -2.86, 0.05, -2.86], ["Zn", -2.87, 0.05, 2.85], ["Zn", 2.85, 0.05, -2.87], ["Zn", -0.01, 2.91, 2.84], ["Zn", 2.85, 2.91, -0.01], ["Zn", 0.0, 2.9, -2.86], ["Zn", -2.86, 2.91, 0.0]]}}}, "notes": {"on all the methods": ["Charges from +1 to −3 were calculated, in a supercell of 54 atoms whose images lie 12.0 Å apart. There, at one mean-value k-point, away from Γ, VASP relaxed 35 defect structures with PBEsol, and then, with r²SCAN, the best at each charge that the defect held. A relaxation stops, often at its first step in the second functional, once it is predicted to gain under 4 meV more in the first or 8 meV in the second (16 after its first step), and that gain is counted. One that runs out of steps may have up to 50 meV left. The size correction (after Kumagai and Oba) uses a static permittivity of 9.5. Of the structures in PBEsol, 8 began from random distortions, at charges of +1 and 0. Where PBEsol left other forms near the best there, the lowest few were relaxed in r²SCAN too. Last, five in PBEsol began from the best structure of a nearby charge. That stage found no clearly lower state that is counted.", "Only the nearest neighbours are listed, so longer bonds may be left out.", "Every value leaves out spin–orbit coupling, which in r²SCAN narrows the host's gap by 0.12 eV (7%).", "The host was relaxed with its symmetry kept. On a coarser k-mesh that both codes took, VASP's gap with the supercell's PAW files differs from our DFT code's in HSE06 by −0.020 eV (−0.8%), and in DD-RSH-CAM by −0.033 eV (−1.1%).", "DD-RSH-CAM's share of exact exchange comes from the electronic permittivity in r²SCAN, and wasn't made self-consistent. Fitted to the screening in the random-phase approximation on r²SCAN's bands, its inverse range is 1.23 Å⁻¹.", "The search can still miss a lower structure. In 91 settled defects of a random sample, twelve further random starting structures at each charge that they held lowered the least energy at some Fermi level by over 0.1 eV in 11, in r²SCAN's first supercell. The median of those falls was 0.4 eV (17% of the gap), and the largest 1.9 eV. Counting unstable charges too, 27 of 424 states fell by over 0.1 eV. This record's values include no such further random structures.", "To scale any error here, 0.1 eV is 4.1% of this crystal's gap in HSE06. The tests and other runs of ours that the methods' notes cite mostly used earlier builds of the programs."], "on r²SCAN": ["Aligned by the mean electrostatic potential, HSE06's valence-band top lies 0.34 eV below r²SCAN's, and its conduction-band bottom 0.22 eV above r²SCAN's, whose gap is 1.86 eV with the supercell's settings. Unless it is said below, a deep level stays put while those edges move, so its depth changes by that edge's shift.", "With r²SCAN, VASP also relaxed the states that are stable or nearly so in a larger supercell, of 128 atoms whose images lie 16.0 Å apart, and corrected them likewise. That changed their energies by 0.00 eV at +1 and −0.02 eV at 0 with the electron trapped. The results include those changes, while the structures are the first cell's. Any other charge takes the change of the nearest one that was repeated without a trapped carrier. Counting from the valence-band top, the first cell alone gave (+1/0) at 2.30 eV.", "At the level (+1/0) the electron is localised on a single Sc (one with 4 Se neighbours). Its energy is taken from the orbital that it fills, in the distorted cell with that orbital empty, since r²SCAN would spread it out, and moves with the conduction-band bottom from r²SCAN to HSE06. It isn't known whether the defect can turn negative, since no starting structure put a second electron into the first one's distortion.", "At a charge of +1, it has 4 Se at 2.56 Å, where Zn had 4 Se at 2.45 Å. At a charge of 0 the defect has the localised electron. 87% of its orbital is on one Sc. The Sc's 4 bonds to Se, of 2.56 Å, lengthen by 0.06 Å.", "At a charge of −1 it or the atoms near it can rearrange, but the best such structure that was found misses being stable by 0.66 eV where it comes nearest: it has 4 Se at 2.57 to 2.72 Å and 2 Zn at 2.82 to 2.94 Å, where Zn had 4 Se at 2.45 Å, and lies 0.3 Å off the site, and 2 Zn atoms have moved 0.9 to 1.1 Å towards the defect's site.", "Where Sc has a partly filled d or f shell, its levels are less sure, since r²SCAN misplaces such a shell. At a charge of −1 the extra electrons spread widely from each of the search's usual starting structures that settled in PBEsol, whose conduction band lies too low. So four distorted starting structures were relaxed again at a k-point where that band lies 0.85 eV higher. The lowest structure that kept those electrons localised was relaxed in r²SCAN at the usual k-point, and kept them there too.", "These further numbers aren't settled. The distortion that traps the electron costs 0.26 eV, so that its light would peak at 2.03 eV.", "With the Fermi level at the valence-band top, the formation energy is 8.34 eV at a charge of −2. By these runs that charge is never stable, and in a larger cell the defect may not keep it.", "With the Fermi level less than 0.57 eV above the valence-band top its energy is below zero, so it would form until it had pushed the Fermi level back.", "HSE06 often makes so wide a gap too narrow, by a few tenths of an eV or, in the widest, by over 2 eV, so levels may lie further from one edge or both than is given, and one just inside the true gap may be missed. The edges' error also passes into the formation energies of charged states, and of those with a shallow or localised carrier.", "The chemical potentials rest on energies at 0 K in r²SCAN, by our DFT code, of the elements, the host and any competing phases, each relaxed within its symmetry and searched for lower magnetic states in small cells. Those phases were picked from lists of known and predicted crystals by earlier calculations and learned potentials' estimates, so one may have been missed. Unmeasured cells that seem to be only the host with a little of the guest weren't counted."], "on HSE06": ["Our DFT code then relaxed the perfect cell and five of the defect's structures in HSE06, on the same lattice. The perfect cell's atoms hardly moved. The valence-band top is the perfect cell's highest level, moved by HSE06's step from its k-point to the true top, and the gap of 2.4 eV is HSE06's by our DFT code.", "At each structure's end our DFT code searched for a lower electronic state, with the net spin free. The atoms were held in that search, so it can miss a state that is lower only once they have moved. For the states that count it found none more than 0.03 eV lower.", "With r²SCAN, VASP also relaxed the states that are stable or nearly so in a larger supercell, of 128 atoms whose images lie 16.0 Å apart, and corrected them likewise. That changed their energies by 0.00 eV at +1 and −0.02 eV at 0. HSE06 wasn't run in that cell, and its energies at those charges are given the same changes. Any other charge takes the change of the nearest one that was repeated without a trapped carrier. Where its own electron is spread and not trapped, that state takes the change of the one without it.", "As the Fermi level rises through the gap, the defect's charge goes from +1 to 0. (+1/0) is shallow: no deeper state of its electron was found, and a hydrogen-like model with a calculated band mass of 0.14 free-electron masses binds it by roughly 0.021 eV. No negative state was found to be stable in the gap (but no starting structure put a second electron into the first one's distortion).", "Counting from the valence-band top, the study from r²SCAN's energies, in the same gap, has (+1/0) at 2.28 eV. That study's energy at a charge of 0 isn't plain r²SCAN's, whose self-interaction tends to spread a carrier. The trapped electron's energy is taken from its orbital, as calculated in the same structure without that carrier.", "At a charge of +1, it has 4 Se at 2.56 Å, where Zn had 4 Se at 2.45 Å.", "At a charge of −1 it can rearrange, but the best such structure that was found misses being stable by 0.75 eV where it comes nearest: it has 4 Se at 2.56 to 2.71 Å and 2 Zn at 2.84 to 2.94 Å, where Zn had 4 Se at 2.45 Å, and lies 0.3 Å off the site, and 2 Zn atoms have moved 0.9 to 1.1 Å towards the defect's site.", "The defect's own relaxation in HSE06 gained 0.00 eV at +1, 0.01 eV at 0, 0.02 eV at −1 and 0.03 eV at −2.", "Where Sc has a partly filled d or f shell, its levels are less sure, since its starting structures and spins come from semilocal functionals, and a hybrid too can misplace such a shell. At a charge of −1 the extra electrons spread widely from each of the search's usual starting structures that settled in PBEsol, whose conduction band lies too low. So four distorted starting structures were relaxed again at a k-point where that band lies 0.85 eV higher. The lowest structure that kept those electrons localised was relaxed in r²SCAN at the usual k-point, and kept them there too.", "A shallow level's depth isn't the hybrid's own, since the model takes the mass and permittivity that the study in r²SCAN used. HSE06 often makes so wide a gap too narrow, by a few tenths of an eV or, in the widest, by over 2 eV, so levels may lie further from one edge or both than is given, and one just inside the true gap may be missed."], "on DD-RSH-CAM": ["Our DFT code then relaxed the perfect cell and five of the defect's structures in DD-RSH-CAM, on the same lattice. The perfect cell's atoms hardly moved. The valence-band top is the perfect cell's highest level, moved by DD-RSH-CAM's step from its k-point to the true top, and the gap of 3.1 eV is DD-RSH-CAM's by our DFT code. DD-RSH-CAM's share of exact exchange falls from 100% at short range to 16% at long range, which is the inverse of the crystal's electronic permittivity, and is half way between at 0.4 Å.", "At each structure's end our DFT code searched for a lower electronic state, with the net spin free. The atoms were held in that search, so it can miss a state that is lower only once they have moved. For the states that count it found none more than 0.03 eV lower.", "With r²SCAN, VASP also relaxed the states that are stable or nearly so in a larger supercell, of 128 atoms whose images lie 16.0 Å apart, and corrected them likewise. That changed their energies by 0.00 eV at +1 and −0.02 eV at 0. DD-RSH-CAM wasn't run in that cell, and its energies at those charges are given the same changes. Any other charge takes the change of the nearest one that was repeated without a trapped carrier. Where its own electron is spread and not trapped, that state takes the change of the one without it.", "As the Fermi level rises through the gap, the defect's charge goes from +1 to 0. (+1/0) lies 2.94 eV above the valence-band top and 0.14 eV below the conduction-band bottom. No negative state was found to be stable in the gap (but no starting structure put a second electron into the first one's distortion).", "Counting from the valence-band top, the study from r²SCAN's energies, in HSE06's gap of 2.4 eV, has (+1/0) at 2.28 eV. That puts (+1/0) 0.14 eV below HSE06's conduction-band bottom. That study's energy at a charge of 0 isn't plain r²SCAN's, whose self-interaction tends to spread a carrier. The trapped electron's energy is taken from its orbital, as calculated in the same structure without that carrier.", "At a charge of +1, it has 4 Se at 2.54 Å, where Zn had 4 Se at 2.45 Å. At a charge of 0, with one unpaired electron and 76% of the atoms' spin on one Sc, it has 4 Se at 2.60 Å, where Zn had 4 Se at 2.45 Å.", "At a charge of −1 it can rearrange, but the best such structure that was found misses being stable by 0.48 eV where it comes nearest: it has 4 Se at 2.56 to 2.70 Å and 2 Zn at 2.87 to 2.96 Å, where Zn had 4 Se at 2.45 Å, and lies 0.3 Å off the site, and 2 Zn atoms have moved 0.9 to 1.0 Å towards the defect's site.", "The defect's own relaxation in DD-RSH-CAM gained 0.01 eV at +1, 0.01 eV at 0, 0.06 eV at −1 and 0.05 eV at −2.", "Where Sc has a partly filled d or f shell, its levels are less sure, since its starting structures and spins come from semilocal functionals, and a hybrid too can misplace such a shell. At a charge of −1 the extra electrons spread widely from each of the search's usual starting structures that settled in PBEsol, whose conduction band lies too low. So four distorted starting structures were relaxed again at a k-point where that band lies 0.85 eV higher. The lowest structure that kept those electrons localised was relaxed in r²SCAN at the usual k-point, and kept them there too."]}, "run_times": ["HSE06 single point, with a search for lower states, in our DFT code (54 atoms): 165 s on 8 vCPUs (AMD EPYC).", "HSE06 relaxation, with a search for lower states, in our DFT code, 6 runs (54 atoms): 67 to 1,921 s each on 8 vCPUs (AMD EPYC, Intel Xeon).", "HSE06 band edges of the host in our DFT code (2 atoms): 4 s on 16 vCPUs (AMD EPYC).", "DD-RSH-CAM single point, with a search for lower states, in our DFT code (54 atoms): 207 s on 8 vCPUs (AMD EPYC).", "DD-RSH-CAM relaxation, with a search for lower states, in our DFT code, 6 runs (54 atoms): 143 to 2,749 s each on 8 vCPUs (AMD EPYC, Intel Xeon).", "DD-RSH-CAM band edges of the host in our DFT code (2 atoms): 8 s on 16 vCPUs (AMD EPYC).", "HSE06 single point of a reference in our DFT code, 2 runs (2 atoms): 15 to 18 s each on 8 vCPUs (AMD EPYC).", "r²SCAN single point, with a search for lower states, in our DFT code, 3 runs (54 atoms): 35 to 77 s each on 8 vCPUs (AMD EPYC, Intel Xeon).", "r²SCAN single point of a reference in our DFT code, 2 runs (2 atoms): 4 to 13 s each on 8 vCPUs (AMD EPYC)."]}